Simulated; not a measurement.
{"series": "RuF5* + AlH2* → RuF4* + AlH2F*, on the clean faces of conductors", "what_changes": "the face", "about": "These values are gathered from the members' own records, and the series may have further members that aren't given here. A pair of members is compared in the methods that have both. The methods disagree on it if two put it in opposite orders, each by more than any stated margin, and it's otherwise too close to tell if one is within that margin. Signs are counted likewise. A percentage is null where the mean size is within the margin. Agreement between methods doesn't show that they're right.", "quantities": [{"quantity": "the reaction's energy, in eV", "methods_and_checks": ["Plane-wave PAW DFT. rev-vdW-DF2 made the structures and vibrations, from starts that learned potentials proposed, and r²SCAN+rVV10, optB88-vdW and RPBE are single points on those structures. optB88-vdW is close kin to rev-vdW-DF2, so their agreement shows little, and RPBE has no dispersion, so it binds large fragments too weakly. A star marks what is adsorbed. Each fragment is alone in its cell on a clean face, where a film that grows is crowded and rough. Energies are electronic, with no zero-point energy unless they say so. Against 9 binding energies of H, O and small molecules on Ru, Rh and Ir, derived from measurements, the mean absolute error was 0.33 eV (29% of the mean size) in rev-vdW-DF2, 0.49 (43%) in r²SCAN+rVV10, 0.33 (29%) in optB88-vdW and 0.29 (25%) in RPBE. In rev-vdW-DF2, all of them were too strong. RPBE's error is mostly that of NH₃ and two alkanes, which it binds too weakly or not at all. In rev-vdW-DF2, 7 differences between them of over 0.2 eV (0.61 on average) were 25% off, and 100% had the right sign. So rev-vdW-DF2 missed our pass mark (0.2 eV and 25%, with differences under 50% off and 85% right in sign). Trends between faces are barely tested. No measured case had a halogen, a precursor or a large ligand, or was on Mo or a compound. In all 26 whole reactions that were checked against tabulated enthalpies (of metal halides, carbonyls and RuO₄), all four methods put the way from the gaseous precursor to the film too far uphill, by a mean 1.6 to 1.9 eV a molecule (47% to 57% of the mean size). Their spread doesn't show this error, and how it's shared among the steps is unknown."], "members": [{"member": "Ru(0001)", "rev-vdW-DF2": -2.19, "r²SCAN+rVV10": -2.29, "optB88-vdW": -2.23, "RPBE": -2.21}, {"member": "RuAl(100)", "rev-vdW-DF2": -2.12, "r²SCAN+rVV10": -2.38, "optB88-vdW": -2.18, "RPBE": -1.99}, {"member": "RuAl(110)", "note": "RuF4* has a moment, but r²SCAN+rVV10 would make the whole slab a magnet. So that method ran without spin, and its energy includes rev-vdW-DF2's change with spin, of -0.00 eV.", "rev-vdW-DF2": -2.55, "r²SCAN+rVV10": -2.66, "optB88-vdW": -2.51, "RPBE": -2.6}], "agreement": {"margin": 0.05, "all methods but RPBE": {"on_each_member's_sign": {"agree": 3, "disagree": 0}, "on_each_pair's_order": {"agree": 2, "disagree": 1}}, "all methods": {"on_each_member's_sign": {"agree": 3, "disagree": 0}, "on_each_pair's_order": {"agree": 2, "disagree": 1}}, "r²SCAN+rVV10 against rev-vdW-DF2": {"on_each_member's_sign": {"agree": 3, "disagree": 0}, "on_each_pair's_order": {"agree": 2, "disagree": 1}, "mean_difference": -0.157, "mean_absolute_difference_as_percent_of_the_mean_size": 6.9, "mean_absolute_difference_in_changes_between_members_as_percent_of_their_mean_size": 37.2}, "optB88-vdW against rev-vdW-DF2": {"on_each_member's_sign": {"agree": 3, "disagree": 0}, "on_each_pair's_order": {"agree": 2, "disagree": 0, "too_close_to_tell": 1}, "mean_difference": -0.02, "mean_absolute_difference_as_percent_of_the_mean_size": 2.0, "mean_absolute_difference_in_changes_between_members_as_percent_of_their_mean_size": 23.3}, "RPBE against rev-vdW-DF2": {"on_each_member's_sign": {"agree": 3, "disagree": 0}, "on_each_pair's_order": {"agree": 3, "disagree": 0}, "mean_difference": 0.02, "mean_absolute_difference_as_percent_of_the_mean_size": 2.9, "mean_absolute_difference_in_changes_between_members_as_percent_of_their_mean_size": 41.9}}}, {"quantity": "the barrier, as the rise from the reactants to the highest of them, the top and the products, in eV", "methods_and_checks": ["Plane-wave PAW DFT. rev-vdW-DF2 made the structures and vibrations, from starts that learned potentials proposed, and r²SCAN+rVV10, optB88-vdW and RPBE are single points on those structures. optB88-vdW is close kin to rev-vdW-DF2, so their agreement shows little, and RPBE has no dispersion, so it binds large fragments too weakly. A star marks what is adsorbed. Each fragment is alone in its cell on a clean face, where a film that grows is crowded and rough. Energies are electronic, with no zero-point energy unless they say so. Against 15 barriers of small molecules on Ru, Rh, Ir and NiAl, derived from measurements (three are those of functionals that match molecular beams, one of them RPBE), the mean absolute error was 0.41 eV (46% of the mean size) in rev-vdW-DF2, 0.50 (55%) in r²SCAN+rVV10, 0.35 (39%) in optB88-vdW and 0.16 (18%) in RPBE. On average rev-vdW-DF2 put the 7 from the gas 0.56 eV (77%) too low, the 5 splittings on the surface 0.29 eV (31%) too low and the 3 recombinations 0.28 eV (22%) too high. In rev-vdW-DF2, 29 differences between them of over 0.2 eV (0.87 on average) were 58% off, and 86% had the right sign. So rev-vdW-DF2 missed our pass mark (0.2 eV and 25%, with differences under 50% off and 85% right in sign). RPBE met it. Trends between faces are barely tested. No measured case had a halogen, a precursor or a large ligand, or was on Mo or a silicide. In all 26 whole reactions that were checked against tabulated enthalpies (of metal halides, carbonyls and RuO₄), all four methods put the way from the gaseous precursor to the film too far uphill, by a mean 1.6 to 1.9 eV a molecule (47% to 57% of the mean size). Their spread doesn't show this error, and how it's shared among the steps is unknown."], "members": [{"member": "Ru(0001)", "note": "Further bonds part past its top.", "rev-vdW-DF2": 0.04, "r²SCAN+rVV10": 0.11, "optB88-vdW": 0.08, "RPBE": 0.25}, {"member": "RuAl(100)", "rev-vdW-DF2": 0.91, "r²SCAN+rVV10": 1.05, "optB88-vdW": 0.88, "RPBE": 0.91}, {"member": "RuAl(110)", "note": "RuF4* has a moment, but r²SCAN+rVV10 would make the whole slab a magnet. So that method ran without spin, and its energy includes rev-vdW-DF2's change with spin, of -0.00 eV. On a rigid slab the saddle has no imaginary mode, so its lowest one is left out of the rates. The minimum just before the top, with the reactants side by side, lies 0.14 eV below them apart, so the barrier from there is that much higher.", "rev-vdW-DF2": 0.0, "r²SCAN+rVV10": 0.0, "optB88-vdW": 0.0, "RPBE": 0.0}], "agreement": {"margin": 0.05, "all methods but RPBE": {"on_each_member's_sign": {"agree": 1, "disagree": 0, "too_close_to_tell": 2}, "on_each_pair's_order": {"agree": 2, "disagree": 0, "too_close_to_tell": 1}}, "all methods": {"on_each_member's_sign": {"agree": 1, "disagree": 0, "too_close_to_tell": 2}, "on_each_pair's_order": {"agree": 2, "disagree": 0, "too_close_to_tell": 1}}, "r²SCAN+rVV10 against rev-vdW-DF2": {"on_each_member's_sign": {"agree": 1, "disagree": 0, "too_close_to_tell": 2}, "on_each_pair's_order": {"agree": 2, "disagree": 0, "too_close_to_tell": 1}, "mean_difference": 0.07, "mean_absolute_difference_as_percent_of_the_mean_size": 22.1, "mean_absolute_difference_in_changes_between_members_as_percent_of_their_mean_size": 15.4}, "optB88-vdW against rev-vdW-DF2": {"on_each_member's_sign": {"agree": 1, "disagree": 0, "too_close_to_tell": 2}, "on_each_pair's_order": {"agree": 2, "disagree": 0, "too_close_to_tell": 1}, "mean_difference": 0.00333, "mean_absolute_difference_as_percent_of_the_mean_size": 7.4, "mean_absolute_difference_in_changes_between_members_as_percent_of_their_mean_size": 7.7}, "RPBE against rev-vdW-DF2": {"on_each_member's_sign": {"agree": 1, "disagree": 0, "too_close_to_tell": 2}, "on_each_pair's_order": {"agree": 2, "disagree": 0, "too_close_to_tell": 1}, "mean_difference": 0.07, "mean_absolute_difference_as_percent_of_the_mean_size": 22.1, "mean_absolute_difference_in_changes_between_members_as_percent_of_their_mean_size": 23.1}}}]}